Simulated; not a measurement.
{"formula": "MgSe2", "space_group": "Pa-3", "property": "point defect", "of": {"defect": "S on Se's site"}, "method": {"name": "HSE06 supercell at one k-point, with the atoms held where r²SCAN left them after a search in PBEsol, and corrected for its size", "program": "VASP 6.6.1, with our DFT code for the band gap and the permittivities, and pydefect 0.10.1 for the correction"}, "notes": ["An electron that might trap itself beside it wasn't sought. Only the nearest neighbours are listed, so longer bonds may be left out.", "The remaining notes are on the crystal's structure and ground state.", "The gap in r²SCAN is typically 20 to 30% too narrow, by our tests."], "caution": "Some of these results are doubtful; see the notes after them.", "values": {"host_band_gap_eV": 2.64, "stable_charges": [0, -1, -2], "transition_levels": [{"charges": "0/-1", "above_valence_band_eV": 2.25, "below_conduction_band_eV": 0.39}, {"charges": "-1/-2", "above_valence_band_eV": 2.36, "below_conduction_band_eV": 0.27}]}, "structure": {"cell": {"a": 6.473}, "sites": [["Mg", "4a", 0, 0, 0], ["Se", "8c", 0.394, 0.394, 0.394]], "relaxed_in": "r²SCAN", "starting_structure": "a calculated one from the Materials Project"}, "ground_state": {"method": "r²SCAN", "program": "our DFT code", "energy_above_hull_meV_per_atom": 0, "magnetic_order": "none"}, "notes_on_the_results": {"notes": ["Charges from +2 to −2 were calculated, in a supercell of 48 atoms whose images lie 11.2 Å apart. There, at one mean-value k-point, away from Γ, VASP relaxed 16 defect structures with PBEsol, and then, with r²SCAN, the best at each charge that the defect held. A relaxation stops, often at its first step in the second functional, once it is predicted to gain under 4 meV more in the first or 8 meV in the second, and that gain is counted. One that runs out of steps may have up to 50 meV left. The size correction (after Kumagai and Oba) uses a static permittivity of 10.1.", "VASP then ran HSE06 on three of the defect's structures and on the perfect cell, with the atoms held. Those are the states that were stable in r²SCAN or might become so, and the hybrid hasn't tested any other charge. The valence-band top is the perfect cell's highest level, moved by r²SCAN's step from its k-point to the true top, and the gap of 2.6 eV is HSE06's by our DFT code.", "As the Fermi level rises through the gap, the defect's charge goes from 0 to −1, then −2. (0/−1) lies 2.25 eV above the valence-band top and 0.39 eV below the conduction-band bottom. (−1/−2) lies 2.36 eV above the valence-band top and 0.27 eV below the conduction-band bottom. No positive state was found to be stable in the gap.", "Counting from the valence-band top, the study from r²SCAN's energies, in the same gap, has (0/−1) at 2.13 eV; (−1/−2) at 2.40 eV.", "At a charge of 0, it has 1 Se at 2.25 Å and 3 Mg at 2.65 Å, where Se had 1 Se at 2.38 Å and 3 Mg at 2.73 Å. At a charge of −1, with one unpaired electron and 91% of the atoms' spin on one Se and one S, it has 3 Mg at 2.50 Å and 1 Se at 2.75 Å, where Se had 1 Se at 2.38 Å and 3 Mg at 2.73 Å. At a charge of −2, it has 3 Mg at 2.41 Å, where Se had 1 Se at 2.38 Å and 3 Mg at 2.73 Å (of which 1 Se is now 3.33 Å away), and lies 0.6 Å off the site.", "That near the conduction-band bottom, and at so high a charge, (−1/−2) may not lie in the gap at all, given the error of the correction for the cell's size.", "The charge −1 is stable by only 0.05 eV, which is within this method's error, so it may not be stable at all. In the study in r²SCAN, the last electron at a charge of −1 and −2 is bound hardly more deeply, if at all, than one that traps itself in the perfect crystal, which gains 0.68 eV with its self-interaction avoided. So it may belong or pass to the host, and those charges may not be stable. HSE06 often makes so wide a gap too narrow, by a few tenths of an eV or, in the widest, by over 2 eV, so levels may lie further from one edge or both than is given, and one just inside the true gap may be missed."], "on_the_method": {"known_error": "This sort of defect wasn't checked systematically, but donors' levels deeper than 0.1 eV were 0.3 eV from measured ones on average, and anion vacancies' 0.5 eV."}}, "run_times": {"this_property": ["Our DFT code, r²SCAN single point (12 atoms, 32 k-points): 5 s on 4 vCPUs (AMD EPYC).", "Our DFT code, HSE06 single point with band energies (12 atoms, 32 k-points, bands at 2 k-points): 33 s on 16 vCPUs (AMD EPYC).", "Our DFT code, r²SCAN single point with band energies (12 atoms, 5×5×5 k-mesh, bands at 4 k-points): 9 s on 4 vCPUs (AMD EPYC).", "Our DFT code, r²SCAN DFPT Γ-point phonons, permittivity and Born charges with their ground state (12 atoms, 54 k-points, further k-points of its own for the field's response): 22 s on 16 vCPUs (AMD EPYC).", "pydefect, finite-size charge corrections, 17 runs: 2 to 4 s each on 4 vCPUs (AMD EPYC), summing to 44 s.", "Its runs, timed or not, include those on the perfect crystal, and the semilocal search for the defect's structures."]}}